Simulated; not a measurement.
{"formula": "Sr2PtAuGa4", "space_group": "Amm2", "property": "orbital make-up of the electronic states", "method": {"name": "r²SCAN, with Löwdin's projections of the states", "program": "our DFT code", "known_error": "In our tests on 61 crystals, our DFT code and VASP agreed within 0.05 eV on a centre and 1 point on a share nine times in ten, but another choice of orbitals often changes a share by 10 to 60% of itself, and typically moves a centre by 0.1 eV, or by 0.3 for an early metal's d and 0.7 for a metal's p."}, "notes": ["Our DFT code projects the states on free atoms' orbitals, made orthogonal by Löwdin's method, and our own script averages over energy, so counts and shares are approximate.", "A shell's centre is the mean energy of the middle 80% of its filled states, over all its element's atoms, and its marks are the means around their 10% and 90% points. Its count includes its share of the bonds, so a formally empty shell has one too.", "Energies are from the Fermi level, and states are counted down to −12 eV, or −17 for Ga 4s and Ga 4p. A shell may have gaps between its marks, so its centre is a mean and needn't be a level. Weight in a distant band can pull a mark far out, and the centre too.", "Densities of states are of both spins, and are converged to about 5%, except beside narrow peaks and in dips. Those at the Fermi level are averaged over about 0.1 eV, so beside a steep edge they take in its tail.", "The rest of the states lies in shells that aren't named, such as most elements' outer s, or in no orbital, as between the atoms. Most metals' empty p shells aren't projected on, so their neighbours' counts and shares take in part of that weight.", "The empty d shell of Sr is projected on for the shares, and not for the counts.", "The d shell of Sr is wide enough to take in part of the neighbours' states, so its weight at the Fermi level can be too high.", "These states are calculated without spin–orbit coupling, which would split Au 5d and Pt 5d."], "structure": {"cell": {"a": 7.247, "b": 4.263, "c": 11.407}, "sites": [["Sr", "2a", 0, 0, 0], ["Sr", "2b", 0.5, 0, 0.1163], ["Pt", "2a", 0, 0, 0.2753], ["Au", "2b", 0.5, 0, 0.838], ["Ga", "4c", 0.1856, 0, 0.7192], ["Ga", "4c", 0.3021, 0, 0.3961]], "relaxed_in": "r²SCAN", "starting_structure": "a calculated one from the Open Quantum Materials Database"}, "values": {"filled_shells": {"Pt 5d": {"electrons_per_atom": 9.0, "centre_eV": -3.63, "lower_mark_eV": -5.2, "upper_mark_eV": -2.0}, "Au 5d": {"electrons_per_atom": 9.5, "centre_eV": -5.37, "lower_mark_eV": -6.6, "upper_mark_eV": -4.1}, "Ga 4s": {"electrons_per_atom": 1.3, "centre_eV": -6.13, "lower_mark_eV": -9.1, "upper_mark_eV": -1.6}, "Ga 4p": {"electrons_per_atom": 2.4, "centre_eV": -2.8, "lower_mark_eV": -7.0, "upper_mark_eV": -0.4}}, "states_at_the_fermi_level_per_eV_per_atom": 0.39, "mean_states_per_eV_per_atom_in_ranges_from_the_fermi_level": {"−1.5 to 0 eV": 0.46, "−0.3 to 0 eV": 0.43, "0 to 0.3 eV": 0.36, "0 to 1.5 eV": 0.32}, "shares_at_the_fermi_level_percent": {"Ga 4p": 51, "Sr 4d": 25, "Pt 5d": 7, "Ga 4s": 6, "Au 5d": 3, "the rest": 7}, "states_at_the_fermi_level_per_eV_per_atom_of_its_element": {"Sr 4d": 0.39, "Pt 5d": 0.23, "Au 5d": 0.089, "Ga 4s": 0.051, "Ga 4p": 0.4}}, "ground_state": {"method": "r²SCAN", "program": "our DFT code", "energy_above_hull_meV_per_atom": 57, "magnetic_order": "none"}, "notes_on_the_results": {"notes": ["Within 1.5 eV of the Fermi level the density of states, per eV and atom and averaged over about 0.1 eV, is highest (0.59) at −1.10 eV. It stays above half of that from −1.43 to +0.97 eV. Within 1.5 eV of the Fermi level it is lowest (0.27) at the lower end of that range."]}, "run_times": {"this_property": ["Our DFT code, r²SCAN single point with density of states, 2 runs (8 atoms, 405 k-points, 2,601-point k-mesh for the density of states): 48 to 51 s each on 16 vCPUs (AMD EPYC).", "Of these, the runs added for the analysis of the shells (methods run: r²SCAN) used 13 vCPU-minutes.", "Of these, the runs added for the analysis of the Fermi level (methods run: r²SCAN) used 14 vCPU-minutes.", "A calculation may also rest on runs that weren't added for it."]}}